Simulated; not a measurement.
{"formula": "ZnInAlSe4", "space_group": "I-4", "property": "effective masses", "method": {"name": "r²SCAN+rVV10 without spin–orbit coupling or phonons, as the bare bands' conductivity masses, averaged over each edge's carriers at 300 K", "program": "The DFT code and BoltzTraP2 26.3.1", "known_error": "In our tests against HSE06 with spin–orbit coupling, r²SCAN's mean masses were 8% off for the electrons of 12 semiconductors and 13% off for the holes of nine, which were mostly too light."}, "notes": ["A carrier's mass is the harmonic mean over directions.", "The distance to the next band is the least at one k-point, among the states within 0.1 eV of the edge.", "Spin–orbit coupling on its heavy atoms can change the masses markedly.", "Spin–orbit coupling splits a degenerate valence top, and can make the holes' density-of-states mass lighter.", "The remaining notes are on the crystal's structure and ground state.", "The gap in r²SCAN+rVV10 is typically 20 to 30% too narrow, by our tests."], "values": {"electron_mass_mₑ": 0.2, "electron_masses_by_direction_mₑ": {"in the ab plane": 0.19, "along c": 0.22}, "electron_density_of_states_mass_mₑ": 0.19, "effective_density_of_conduction_states_at_300_K_per_cm3": 2.1e+18, "conduction_bottom_at": "Γ", "distance_to_the_next_conduction_band_eV": 0.88, "hole_mass_mₑ": 0.76, "hole_masses_by_direction_mₑ": {"in the ab plane": 0.7, "along c": 0.94}, "hole_density_of_states_mass_mₑ": 2.4, "effective_density_of_valence_states_at_300_K_per_cm3": 9.1e+19, "valence_top_at": "Γ", "distance_to_the_next_valence_band_eV": 0.0}, "structure": {"cell": {"a": 5.557, "c": 11.404}, "sites": [["Zn", "2a", 0, 0, 0], ["In", "2c", 0, 0.5, 0.25], ["Al", "2b", 0, 0, 0.5], ["Se", "8g", 0.2195, 0.2703, 0.6249]], "relaxed_in": "r²SCAN+rVV10", "starting_structure": "a calculated one from the Open Quantum Materials Database"}, "ground_state": {"method": "r²SCAN+rVV10", "program": "dft", "energy_above_hull_meV_per_atom": 2, "magnetic_order": "none"}, "notes_on_the_results": {"notes": ["Two bands meet at the valence top."]}, "run_times": {"this_property": ["r²SCAN+rVV10 single point with band energies (7 atoms, 4×4×4 k-mesh, bands at 49 k-points): 16 s on 4 vCPUs (AMD EPYC).", "r²SCAN+rVV10 single point with band energies, 5 runs (7 atoms, 4×4×4 k-mesh): from 10 s (bands at 258 k-points) to 16 s (bands at 320 k-points) on 16 vCPUs (AMD EPYC), summing to 74 s.", "BoltzTraP2, band interpolation and Boltzmann transport (7 atoms, 4 bands, 817 irreducible k-points): 27 s on 4 vCPUs (Intel Xeon).", "Together these used 23 vCPU-minutes."]}}